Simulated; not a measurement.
{"formula": "NbMnGe", "space_group": "P-62m", "property": "vacancy", "of": {"defect": "Nb vacancy", "charge": 0}, "method": {"name": "r²SCAN supercell, relaxed in a fixed cell", "program": "dft", "known_error": "In 25 pure metals the vacancy's energy was 0.3 eV from the measured one on average and up to 1.1 eV off; no alloy or metallic compound was checked, and of magnetic compounds only two oxides, whose O vacancies were 0.3 and 0.9 eV too high."}, "notes": ["It is in an antiferromagnetic supercell of 72 atoms that repeats every 9.8 Å.", "In the compound the chemical potential of Nb is at most its element's, and wherever it is lower, the vacancy costs less by as much.", "The remaining notes are on the crystal's structure and ground state.", "A non-collinear magnetic order, of which none was calculated, may be lower.", "r²SCAN can give a metal moments that are too large, or that the real one lacks, and can choose the wrong order.", "r²SCAN's large moments on Mn made several metals' volumes over 5% too large in our tests."], "caution": "The crystal's structure or ground state is in some doubt; see the notes after the results.", "structure": {"cell": {"a": 6.649, "c": 3.618}, "sites": [["Nb", "3f", 0.4113, 0, 0], ["Mn", "3g", 0.7486, 0, 0.5], ["Ge", "1a", 0, 0, 0], ["Ge", "2d", "1/3", "2/3", 0.5]], "relaxed_in": "r²SCAN", "starting_structure": "a measured one from the Crystallography Open Database"}, "values": {"formation_energy_with_its_atom_put_in_its_element_eV": 2.33, "the_same_with_no_atom_moved_eV": 2.43, "element_as": "bcc Nb (space group Im-3m)", "change_of_net_moment_muB": 0.7}, "ground_state": {"method": "r²SCAN", "program": "dft", "energy_above_hull_meV_per_atom": 0, "magnetic_order": "antiferromagnetic"}, "notes_on_the_results": {"notes": ["A magnetic order or a slight distortion makes its Nb atoms unlike, and this is the cheapest that was calculated.", "Relaxing moves the nearest atoms: 5 Ge by 0.05 Å inwards on average; 6 Mn by 0.01 Å inwards on average.", "A learned potential (PET-OMat) gave DFT its first guesses, and found no other low minimum by pushing the atoms around this vacancy. Also relaxed: another Nb, 0.03 eV higher (its largest move is Ge's 0.06 Å).", "The remaining notes are on the crystal's structure and ground state.", "In its magnetic order, a distortion shifts atoms by up to 0.02 Å, which is averaged out in the structure that is given."]}, "run_times": {"this_property": ["The learned potential PET-OMat, relaxations of a supercell with a vacancy (71 atoms, 2 defect positions): 43 s on 16 vCPUs (AMD EPYC).", "r²SCAN relaxation in a fixed cell, 3 runs (16 k-points, spin-polarised): from 1.7 min (72 atoms, 4 steps) to 2.7 min (71 atoms, 5 steps) on 16 vCPUs (AMD EPYC), summing to 6.3 min.", "r²SCAN single point (18 atoms, 576 k-points, spin-polarised): 4 s on one H100 GPU.", "r²SCAN single point (18 atoms, 64 k-points, spin-polarised): 33 s on 4 vCPUs (Intel Xeon 6975P-C).", "r²SCAN single point, 4 runs (71 atoms, spin-polarised): from 61 s (16 k-points) to 9.0 min (144 k-points) on 16 vCPUs (AMD EPYC), summing to 18 min.", "Together these used 6.8 vCPU-hours and 4 s of an H100.", "Its runs, timed or not, include those on the perfect crystal, but not any shared ones behind its element's energy."]}}